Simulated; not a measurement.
{"formula": "RbHI", "space_group": "C2/m", "property": "band gap", "method": {"name": "HSE06, without phonons or spin–orbit coupling, but for the values that name the coupling", "program": "dft"}, "notes": ["The change that spin–orbit coupling makes to the gap is from HSE06 made self-consistent with it."], "values": {"band_gap_eV": 5.26, "gap_type": "direct", "valence_top_at": "Γ", "conduction_bottom_at": "Γ", "least_direct_gap_eV": 5.26, "band_gap_with_spin_orbit_eV": 5.0, "least_direct_gap_with_spin_orbit_eV": 5.0}, "structure": {"cell": {"a": 9.024, "b": 6.983, "c": 7.295, "beta": 93.57}, "sites": [["Rb", "4i", 0.2097, 0, 0.2538], ["H", "4i", 0.4728, 0, 0.5369], ["I", "4i", 0.1902, 0, 0.7558]], "relaxed_in": "r²SCAN+rVV10", "starting_structure": "a calculated one from the Alexandria database"}, "ground_state": {"method": "r²SCAN+rVV10", "program": "dft", "energy_above_hull_meV_per_atom": 43, "band_gap_eV": 4.72, "band_gap_with_spin_orbit_eV": 4.49, "magnetic_order": "none"}, "notes_on_the_results": {"on_the_method": {"known_error": "In our tests on ten ionic halides to which it gave 4 to 6 eV, HSE06 was 1.1 to 2.6 eV narrower than the measured band gap."}}, "run_times": {"this_property": ["HSE06 single point with band energies (6 atoms, 30 k-points, bands at 5 k-points): 16 s on 16 vCPUs (Intel Xeon).", "HSE06 single point (6 atoms, 18 k-points): 11 s on 16 vCPUs (Intel Xeon).", "HSE06+SOC single point (6 atoms, 18 k-points): 44 s on 16 vCPUs (Intel Xeon).", "Together these used 19 vCPU-minutes."]}}